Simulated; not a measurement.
{"material": "amorphous Dy₀.₆Ba₀.₄O₁.₃ on 4H-SiC", "family": "amorphous insulators on GaN and silicon carbide", "design": {"channel": "4H-SiC", "host": "Dy", "guest": "Ba", "share": 0.4, "nitrogen": 0}, "what": "band alignment of amorphous Dy₀.₆Ba₀.₄O₁.₃ on 4H-SiC(0001)", "method": "The line-up is the mean of 10 stacks in r²SCAN, and the insulator's edges are the median of 6 vibrating cells in dielectric-dependent PBE0. All were quenched with the learned potential PET-MAD. The channel's edges are HSE06's, with spin–orbit coupling. The code is our DFT code, but for the channel's lattice and spin–orbit shift and the permittivity, which are VASP's. The interfaces are abrupt, with no interlayer. A stack has a gap if r²SCAN gives it over 0.3 eV at its one k-point. The others are averaged in, and the barriers are unsound if they are the majority. The optical permittivity is from r²SCAN in VASP.", "check_against_measurements": {"summary": "Barriers for holes were compared with 18 photoemission values from three groups, mostly of simple oxides on GaN. A change of insulator within one group's values was 0.63 eV off, against 1.03 eV for predicting no change, but among the metal oxides alone it was hardly better than predicting no change. Barriers for electrons failed the same check (1.6 eV off, no better than no change), and oxynitrides, the interface's own dipole and the other properties are unchecked.", "properties": {"barrier for holes": {"bar": "missed, with an error in a change of 0.63 eV, where 0.5 was allowed and predicting no change gives 1.03", "least_change_taken_as_resolved": "0.65 eV"}}, "failed": {"barrier for electrons": "an error in a change of 1.63 eV, against a bar of 0.50 and 1.60 for predicting no change"}}, "known_limit": "Against 12 measured cases on GaN and SiC, ten of this method's conduction edges were within about 0.8 eV, as often high as low. MgO's was about 3 eV too low, and that of an oxide of Al and Ti 1.5 eV too high. So a change in the barrier for electrons between insulators was no better than predicting none. Where our DFT code holds a lanthanide's 4f shell in the core, it uses pslibrary's PAW files with an added f projector. That projector was set by agreement with VASP, so a repeat in VASP isn't wholly independent.", "caveats": ["The learned potential treated Dy as Y. DFT has Dy with its 4f shell in the core, so the edges leave out any 4f levels.", "By our own rule, a cell is partly crystallised if its cations' strongest Bragg peak is over half a perfect crystal's. Glassy ones have 0.15 to 0.4 of it, and some lie between.", "The hybrid's gaps of these glasses can miss those of real films by about 2 eV either way. Silica's is 9.9 eV against a measured 8.9 (Afanas'ev and Stesmans, 2000), and MgO's barriers on GaN are 2.3 eV for holes and 0.1 for electrons, against a measured 1.2 and 2.8 (Supardan and colleagues, 2019)."], "percent_of_stacks_with_a_gap": 90.0, "channel_gap_ev": 3.137, "values": {"electron_barrier_ev": -0.066, "hole_barrier_ev": 1.745, "insulator_gap_ev": 4.816, "density_g_cm3": 6.763, "optical_permittivity": 3.646}, "standard_errors_of_sampling": {"electron_barrier_ev": 0.221, "hole_barrier_ev": 0.208, "insulator_gap_ev": 0.069, "density_g_cm3": 0.05, "optical_permittivity": 0.019}, "partly_crystallised_but_counted_with_the_rest": {"stacks": "3 of 10", "cells_of_the_glass": "0 of 6"}, "definitions": "The barrier for holes is the channel's valence edge less the insulator's, and that for electrons is the insulator's conduction edge less the channel's. By our own rule, the glass's valence edge passes over one filled level for every 20 anions, which in oxides usually puts it 0.2 to 0.7 eV under the highest, and with nitrogen can put it further. Its conduction edge passes over up to as many empty levels that are spread over fewer than ten atoms.", "run_times": ["r²SCAN and HSE06 on the channel's crystal in our DFT code (8 atoms): 8 s on 16 vCPUs (Intel Xeon).", "melt, quench and vibrations of the glass with PET-MAD, 6 runs (92 atoms): 1,595 to 1,650 s each on 4 vCPUs (AMD EPYC).", "r²SCAN relaxation of the glass in our DFT code, 6 runs (92 atoms): 220 to 432 s each on 16 vCPUs (Intel Xeon).", "levels of the glass in our DFT code, once with HSE06 and twice with dielectric-dependent PBE0, 6 runs (92 atoms): 389 to 775 s each on 16 vCPUs (Intel Xeon).", "melt and quench of the insulator on the channel with PET-MAD, 10 runs (272 atoms): 1,109 to 1,597 s each on 16 vCPUs (AMD EPYC).", "r²SCAN relaxation of the stack in our DFT code, 10 runs (368 atoms): 346 to 741 s each on 16 vCPUs (Intel Xeon)."]}